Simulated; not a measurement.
{"formula": "Mg2In2Sn", "space_group": "C2/c", "property": "electric field gradients and quadrupole couplings", "method": {"name": "r²SCAN", "program": "dft", "known_error": "In our tests on 74 crystals, 83 quadrupole couplings of various elements lay typically 10% from the measured ones, and within 25% four times in five, though small ones can be far off."}, "notes": ["The gradients are for atoms at rest. Vzz is the tensor's principal value of largest size. A coupling is the size of eQVzz/h, for the isotope's tabulated quadrupole moment Q (Stone, IAEA, INDC(NDS)-0833, 2021).", "Spin–orbit coupling is left out, which can move the gradients at and beside In and Sn. In our tests it moved some heavy elements' by next to nothing, and Bi's in Bi₂Se₃ by over half."], "caution": "Some of these results are doubtful; see the notes after them.", "values": {"sites": {"Mg": {"Vzz_1e21_V_per_m2": 0.22, "asymmetry": 0.78, "isotope": "25Mg", "quadrupole_coupling_size_MHz": 1.05, "highest_NQR_line_MHz": 0.287}, "In": {"Vzz_1e21_V_per_m2": 5.48, "asymmetry": 0.71, "Vzz_axis": "at 90° to its shortest bond (to Mg)", "isotope": "115In", "quadrupole_coupling_size_MHz": 102, "highest_NQR_line_MHz": 16.3}, "Sn": {"Vzz_1e21_V_per_m2": 9.7, "asymmetry": 0.05}}}, "structure": {"cell": {"a": 14.506, "b": 5.104, "c": 8.071, "beta": 121.78}, "sites": [["Mg", "8f", 0.0789, 0.1887, 0.1678], ["In", "8f", 0.1822, 0.3101, 0.6099], ["Sn", "4e", 0, 0.6891, 0.25]], "relaxed_in": "r²SCAN", "starting_structure": "a calculated one from the Alexandria database"}, "ground_state": {"method": "r²SCAN", "program": "dft", "energy_above_hull_meV_per_atom": 111, "magnetic_order": "none"}, "notes_on_the_results": {"notes": ["By Löwdin's projections, In's p orbital along the axis of Vzz holds 0.66 electrons, and the two across it 0.82 each on average. These counts move charge from anions to cations, so they compare only between sites with like neighbours, and to about 0.03 electron. In our tests an imbalance of under 0.2 electron followed the gradient poorly.", "At Mg and Sn, a coarser mesh of k-points may change the gradient by up to a quarter, or by 0.04 × 10²¹ V/m² where it is small."]}, "run_times": {"this_property": ["r²SCAN single point with electric field gradients, 2 runs (10 atoms): 18 s (1,600 k-points) and 21 s (800 k-points) on 16 vCPUs (AMD EPYC).", "r²SCAN single point (10 atoms, 360 k-points): 9 s on 16 vCPUs (AMD EPYC).", "Together these used 13 vCPU-minutes."]}}